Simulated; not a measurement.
{"material": "amorphous Si oxynitride with 83% N", "nominal_atomic_percent": {"N": 48.61, "O": 9.96, "Si": 41.43}, "how_its_cells_were_made": "The learned potential PET-MAD-S 1.6 cooled 6 melts of about 99 atoms (starting temperature 3600 to 4100 K) at 79 to 91 K/ps, with its pressure corrected to DFT's, to 45% of their starting temperature, and then to 300 K in a few ps. VASP, in r²SCAN+rVV10 without spin, then relaxed each glass's atoms and volume at 0 K. Springs kept the hot anions from pairing. So fast a quench leaves more disorder than a real glass has, and the composition may really crystallise or unmix.", "cell": "Number 1 of 6. One cell's values scatter about the glass's.", "atoms_in_the_cell": {"N": 48, "O": 10, "Si": 41}, "structure": {"method": "A learned potential's quench, last relaxed in r²SCAN+rVV10 by our DFT code.", "cubic_cell_side_angstrom": 10.307, "positions_angstrom": {"N": [[2.2, 1.04, 3.93], [0.79, 9.69, 6.3], [1.94, 2.82, 6.16], [3.59, 4.13, 4.12], [5.61, 4.23, 2.83], [6.2, 3.53, 8.51], [4.57, 2.34, 0.39], [9.92, 1.66, 5.01], [5.97, 3.21, 5.7], [9.68, 2.29, 9.81], [5.79, 6.15, 7.42], [8.19, 0.52, 1.44], [4.57, 7.65, 9.79], [1.63, 5.41, 5.58], [2.2, 6.07, 2.77], [4.66, 10.23, 9.18], [1.31, 1.11, 8.16], [1.93, 8.87, 8.74], [3.33, 4.72, 1.09], [3.89, 4.56, 6.84], [1.91, 2.3, 1.5], [4.82, 6.74, 2.33], [8.92, 0.39, 7.5], [4.9, 1.47, 4.31], [7.95, 6.01, 8.21], [5.77, 9.8, 1.07], [9.2, 9.05, 4.98], [10.2, 6.99, 7.02], [3.82, 9.08, 4.14], [5.79, 5.17, 10.26], [7.69, 6.53, 5.16], [7.29, 3.19, 0.94], [9.59, 7.17, 10.0], [7.17, 8.48, 6.53], [0.56, 4.56, 0.91], [6.58, 8.73, 3.58], [2.13, 3.34, 9.27], [4.02, 2.08, 7.63], [8.17, 4.01, 3.73], [9.54, 2.42, 2.31], [10.15, 9.78, 10.01], [3.28, 7.32, 7.25], [4.48, 6.99, 5.1], [1.91, 6.99, 10.23], [6.18, 0.6, 6.81], [0.18, 4.88, 8.37], [8.64, 8.5, 1.85], [3.42, 10.02, 6.48]], "O": [[0.66, 10.11, 2.16], [7.97, 5.76, 1.74], [7.09, 9.3, 8.98], [0.97, 3.49, 3.73], [1.53, 7.78, 4.89], [9.43, 4.57, 5.92], [3.24, 0.12, 1.38], [6.76, 7.5, 0.41], [9.98, 6.21, 3.93], [7.56, 1.38, 4.35]], "Si": [[0.47, 3.75, 9.64], [5.06, 3.29, 4.16], [6.28, 1.54, 5.37], [2.35, 2.43, 7.82], [6.48, 5.24, 8.66], [1.9, 5.72, 1.11], [1.99, 0.76, 2.21], [3.94, 5.17, 2.7], [7.22, 6.8, 6.83], [0.18, 8.21, 5.82], [0.72, 8.27, 9.8], [4.99, 7.88, 3.64], [9.54, 6.32, 8.54], [1.29, 6.27, 4.13], [5.3, 6.63, 0.67], [4.64, 0.51, 7.6], [8.81, 2.39, 3.89], [4.55, 0.59, 0.49], [8.59, 2.11, 0.93], [7.17, 9.53, 2.06], [7.23, 4.36, 2.28], [7.67, 8.26, 4.86], [8.76, 5.31, 4.63], [3.06, 7.62, 8.97], [3.03, 3.15, 0.46], [8.33, 7.14, 0.91], [9.67, 0.21, 5.9], [5.89, 3.41, 10.25], [1.91, 9.99, 7.48], [0.35, 5.3, 6.7], [2.78, 4.21, 5.6], [5.73, 8.96, 9.84], [3.63, 0.38, 4.58], [3.37, 8.24, 5.66], [1.21, 2.19, 4.75], [10.05, 0.83, 8.88], [9.59, 9.84, 1.32], [0.66, 3.3, 2.12], [5.1, 3.36, 7.19], [7.4, 9.86, 7.5], [4.36, 6.17, 6.61]]}}, "density": {"method": "The volume that VASP's r²SCAN+rVV10 gave after the learned potential's quench.", "known_error": "It was 4% from the measured density (root mean square) in 45 oxide glasses and dense films.", "g_per_cm3": 3.01}, "thermal_conductivity": {"method": "Calculated by the harmonic theory of Allen and Feldman, in r²SCAN+rVV10 without spin, by our plane-wave PAW DFT code. That relaxed the cell's atoms again at its volume, to 0.003 eV/Å, and found its force constants by perturbation theory, at 500 eV and Γ. They were interpolated to 4×4×4 wavevectors, with the long-ranged forces of the Born charges. A mode's diffusivity sums its couplings to the others by the heat flux, and we gave that sum's delta function a Gaussian's standard deviation of 1.9 meV, which is four spacings of the lower half of the modes. The modes have Bose–Einstein statistics, and the structure is frozen at every temperature. Anharmonicity, the long free paths of sound waves, any electrons' heat and a film's interfaces are left out.", "known_error": "It usually reads low, and it failed its check on films. For about 55 bulk oxide glasses at room temperature, it gave a median 0.8 of the measured value, and 0.65 to 1.1 for eight in ten. About a quarter of those were measured as diffusivities, which we multiplied by our own heat capacities. For 19 oxide and nitride films the median was 0.8 too, but that range was 0.5 to 1.6, and it predicted the changes between one laboratory's films no better than assuming none. In–Zn and In–Ga–Zn oxides read 0.45 to 0.75, and no oxide of Hf or Zr could be checked. Other temperatures are nearly unchecked, and the cold values can be much lower still, as Si₃N₄'s was at 100 K.", "cautions": ["Some of these results are doubtful; see the notes after them."], "at_300_k_w_per_m_k": 1.44, "along_x_y_and_z_at_300_k_w_per_m_k": [1.54, 1.37, 1.41], "by_temperature_w_per_m_k": {"100 K": 0.5, "150 K": 0.828, "200 K": 1.09, "250 K": 1.29, "300 K": 1.44, "400 K": 1.64, "500 K": 1.77, "600 K": 1.84}, "notes_on_the_results": {"cautions": ["In this cell, halving or doubling the Gaussian changes the value at 100 K by 19%."]}}, "dielectric_response": {"method": "Perturbation theory in r²SCAN+rVV10 by our DFT code, on a shifted 2×2×2 mesh, with the ions' part from the harmonic modes at Γ. One soft mode can dominate that part in a cell.", "known_error": "These weren't themselves checked against measurements. In 356 oxide cells both constants were a median 2% above those of a method in VASP, whose static constant erred by about 25% against measured oxides. That one was 1.6 to 1.8 times too high for five of nine films with much La or Zr, and only 0.4 to 0.6 of the four highest measured constants, those of Nb₂O₅, SrTa₂O₆, LaLuO₃ and a bismuth borate.", "electronic_dielectric_constant": 3.83, "static_dielectric_constant": 7.81, "mean_born_charges_e": {"N": -2.39, "O": -2.06, "Si": 3.3}}, "run_times": ["r²SCAN+rVV10 relaxation, perturbation theory with a field and Allen–Feldman sums in our DFT code (99 atoms): 335 s on 16 vCPUs (AMD EPYC)."]}